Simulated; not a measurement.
{"property": "core-level binding energies and their shifts (XPS)", "surface": "bare InP(110)", "species": "SiMe3(NMe2) ((dimethylamino)trimethylsilane), adsorbed whole. Its N is bonded to 1 In of the surface.", "structure_from": "r²SCAN+rVV10 in our DFT code relaxed it, after a search with a learned potential. It's the lowest structure found in which the adsorbate stays whole, and its reactions, which may lead lower, weren't searched for. In that functional it lies at -1.17 eV from the clean slab and the free adsorbate.", "series": ["Core levels after adsorption of trimethylsilyl compounds, Me3SiX, on bare InP(110), changing the group X", "Core levels after adsorption of SiMe3(NMe2) on the bare (110) faces of zinc-blende semiconductors, changing the compound"], "slab": "The slab was cut from the bulk crystal, with 5 atomic layers and a bare, relaxed back. The lowest 2 are held. Here its cell has 30 In, 30 P, Si, 5 C, 15 H and N in all, on 1.47 nm², which makes 0.68 of the added species per nm².", "definition": "A binding energy is the energy that takes one electron out of that atom's core shell, with the other electrons relaxed and the nuclei held, as in the main line of an X-ray photoelectron spectrum (XPS). It counts from the clean face's vacuum level, with the substrate's own lines held where they are on the clean face, as spectra are aligned in practice. A measured spectrum counts from the sample's Fermi level, and so lies several eV lower, so it's the distances between the lines here, the substrate's included, that compare with one. A shift is this line less the other, so that a positive one is a higher binding energy. Its initial-state part is the change in the depth of the shell's Kohn–Sham level without a hole, and its final-state part is the rest, which is negative where the hole is better screened. Satellites, multiplets and vibrations are left out.", "method": "Plane-wave PAW DFT in VASP 6.6.1, in r²SCAN, HSE06 and PBEsol, all on that one structure, with a cutoff of 450 eV, real-space projectors, Gaussian smearing of 0.05 eV, a shifted 2×2 mesh, and the Coulomb kernel cut off across the vacuum. The PAW files are In_d, P_GW, Si_GW, C, H and N_GW. Each energy is the difference of two self-consistent total energies, with and without the hole (ΔSCF). The hole is spherical and has no spin, and the rest of the core is frozen. The runs have no spin. The electron leaves the slab. Our own classical correction turns the thin slab, with a hole in every cell, into a thick solid with one hole. It treats the hole as a charge in a layered dielectric (after Komsa and Pasquarello, Phys. Rev. Lett. 110, 095505, 2013), whose permittivity is the slab's own answer to a field in r²SCAN. With a hole the bands' fillings are held, with few or no empty bands, so VASP's warnings of too few bands and of their order are expected. The energy is minimised until a step gains under 3 meV, or for at most 16 steps (twice, if those still gain over 30), in PBEsol from the ground state's orbitals, and then in each other functional from the last one's. That aims at the state which grows out of the ground state, though where the hole pulls an empty level down, electrons can drift into it. HSE06 took one point of that mesh, plus r²SCAN's change from there to the whole mesh. Charges are Bader's, from critic2, and count the hole's own. They're only a rough guide to a shift, since a hole makes its atom's basin swell, and the border between two atoms of one element moves easily. So a species' gain of Bader electrons overstates what the hole draws from the slab, most of all where its atom is bonded to the surface. A bond here is a distance within about 0.4 Å of the sum of two covalent radii.", "scale": "The calculation gives only differences, so each functional is made to match one measured line of each element, which no shift depends on: Si 2p3/2 at 107.1 eV in SiH4 gas (our estimate from the 107.3 eV that Ozaki et al., 2016 give for Si 2p, which we take for the doublet's centre); N 1s at 405.52 eV in NH3 gas (as given by Jana and Herbert, 2023); C 1s at 290.84 eV in CH4 gas (as given by Wang and Chong, 2025); In 3d5/2 at 443.9 eV from the Fermi level in indium (as given by the X-Ray Data Booklet), with HSE06 made to match r²SCAN on InMe3 gas instead; P 2p3/2 at 137.04 eV in PH3 gas (our estimate from the 136.87 eV of Perry et al., 1974, on a later calibration). ", "known_errors": "Our lab check was on bare and ended faces of Si, Ge, diamond and SiC, small organic molecules on Si and Ge, and bare III–V faces. r²SCAN missed 31 measured shifts between two lines of one element in one sample by 0.12 eV on average, or 25% of their mean size (HSE06 by 0.12 eV and PBEsol by 0.14 eV), and by 0.6 at most, and had the right sign in 24 of the 25 of 0.2 eV or more. It missed 6 distances between lines of unlike elements by 0.17 eV on average, or 0.06% (HSE06 by 0.16 eV and PBEsol by 0.24 eV), and by 0.3 at most. In a change of those from one species or surface to another it missed by 0.23 eV, or 25% of the changes' mean size. That met our own marks. It had no case like this one, with such a species on this sort of substrate, so these values' errors may be larger. The scale of In is set in a metallic crystal, and carries over to other materials less well. On such scales r²SCAN's binding energies of gases were off from measurements by -0.1 to +0.1 eV for Sn, -1.2 to -0.3 eV for Ti, -1.1 to -0.3 eV for Cr, +0.3 to +0.4 eV for Fe and +0.2 to +0.9 eV for Co (at most 0.3%), and no other element was tested. A distance between such a line and another element's has that error too, and shifts between like compounds should be surer. On the molecules by which we chose the PAW files, r²SCAN's shifts differed on average from those of all-electron PySCF, whose whole core relaxes, by 0.18 eV for Si (7%; 6 molecules; 0.11 eV in the final-state part alone), 0.04 eV for N (1%; 8 molecules; 0.02 eV in the final-state part alone), 0.05 eV for C (1%; 10 molecules; 0.03 eV in the final-state part alone), 0.04 eV for In (2%; 3 molecules; 0.08 eV in the final-state part alone) and 0.25 eV for P (7%; 6 molecules; 0.10 eV in the final-state part alone). In tests on a few insulators and semiconductors, a line moved by 0.03 eV on average and 0.16 at most with the holes twice as far apart, at the same coverage (21 holes, in PBEsol); by 0.03 eV on average and 0.10 at most with a thicker slab (9 holes, in PBEsol); by 0.01 eV on average and 0.08 at most with a finer k-mesh (15 holes, in PBEsol); by 0.03 eV on average and 0.13 at most with a cutoff of 600 eV and exact projectors (9 holes, in r²SCAN). Between our thin slabs of one compound, the distance of the substrate's own lines from each other varies by up to about 0.4 eV (0.7 in SrTiO₃). No shift of a surface species from a free molecule was checked against measurements, and such a one also has the error of the face's vacuum level. The lines are for this coverage, and include the field of the species in the other cells. In three PBEsol tests outside metals, a quarter of the coverage moved a line by 0.14 to 0.37 eV, or 14 to 27% of the species' change to the vacuum level. A line also depends on its structure: bonds 0.02 Å shorter moved one molecule's Hf 4f by 0.22 eV.", "substrate": {"about": "Its own lines are of a hole on one atom near the clean slab's middle, which is only 4 Å under its outermost atoms, moved by their initial-state shifts to the mean of that element's atoms there.", "binding_energy_eV": {"In 3d5/2": {"r²SCAN": 449.21, "HSE06": 449.18, "PBEsol": 449.12}, "P 2p3/2": {"r²SCAN": 133.32, "HSE06": 133.34, "PBEsol": 133.51}}, "electronic_permittivity_in_the_slab's_middle_in_r²SCAN": 9.9, "change_of_the_vacuum_level_from_the_clean_face's_in_r²SCAN_eV": -0.85}, "lines": [{"line": "Si 2p3/2", "atom": "Si1", "which_is": "Si in SiMe3(NMe2), bonded to N and 3 C", "atoms_like_it_with_itself": 1, "bond_lengths_ang": {"N": [1.82], "C": [1.86, 1.86, 1.87]}, "height_over_the_clean_face's_outermost_heavy_atom_ang": 3.2, "binding_energy_eV": {"r²SCAN": 106.08, "HSE06": 106.08, "PBEsol": 106.03}, "shifts": [{"from": "free SiMe3(NMe2)'s Si bonded to N and 3 C", "eV": {"r²SCAN": 0.22, "HSE06": 0.2, "PBEsol": 0.17}, "initial-state_part_in_r²SCAN_eV": 1.48, "final-state_part_in_r²SCAN_eV": -1.26}], "in_r²SCAN": {"bader_charge_without_and_with_the_hole_e": [2.85, 2.02], "species'_gain_of_bader_electrons_with_the_hole": 0.14, "correction_for_the_hole's_images_already_included_eV": 2.69}}, {"line": "N 1s", "atom": "N2", "which_is": "N in SiMe3(NMe2), bonded to 2 C and Si, and to In of the surface", "atoms_like_it_with_itself": 1, "bond_lengths_ang": {"C": [1.48, 1.48], "Si": [1.82], "surface In": [2.39]}, "height_over_the_clean_face's_outermost_heavy_atom_ang": 1.8, "binding_energy_eV": {"r²SCAN": 404.17, "HSE06": 404.21, "PBEsol": 404.27}, "shifts": [{"from": "free SiMe3(NMe2)'s N bonded to 2 C and Si", "eV": {"r²SCAN": 0.44, "HSE06": 0.45, "PBEsol": 0.38}, "initial-state_part_in_r²SCAN_eV": 2.42, "final-state_part_in_r²SCAN_eV": -1.98}], "in_r²SCAN": {"bader_charge_without_and_with_the_hole_e": [-1.47, -1.31], "species'_gain_of_bader_electrons_with_the_hole": 0.22, "correction_for_the_hole's_images_already_included_eV": 2.44}}, {"line": "C 1s", "atom": "C3", "which_is": "C in SiMe3(NMe2), bonded to 3 H and N", "atoms_like_it_with_itself": 2, "bond_lengths_ang": {"H": [1.09, 1.09, 1.1], "N": [1.48]}, "height_over_the_clean_face's_outermost_heavy_atom_ang": 1.6, "binding_energy_eV": {"r²SCAN": 290.56, "HSE06": 290.55, "PBEsol": 290.47}, "shifts": [{"from": "free SiMe3(NMe2)'s C bonded to 3 H and N", "eV": {"r²SCAN": -0.6, "HSE06": -0.62, "PBEsol": -0.68}, "initial-state_part_in_r²SCAN_eV": 1.2, "final-state_part_in_r²SCAN_eV": -1.8}], "in_r²SCAN": {"bader_charge_without_and_with_the_hole_e": [0.33, -0.81], "species'_gain_of_bader_electrons_with_the_hole": 0.16, "range_of_the_like_atoms'_initial-state_shifts_from_this_one_eV": [0.0, 0.11], "correction_for_the_hole's_images_already_included_eV": 2.39}}, {"line": "C 1s", "atom": "C4", "which_is": "C in SiMe3(NMe2), bonded to 3 H and Si", "atoms_like_it_with_itself": 3, "bond_lengths_ang": {"H": [1.09, 1.09, 1.09], "Si": [1.86]}, "height_over_the_clean_face's_outermost_heavy_atom_ang": 3.3, "binding_energy_eV": {"r²SCAN": 289.49, "HSE06": 289.49, "PBEsol": 289.49}, "shifts": [{"from": "free SiMe3(NMe2)'s C bonded to 3 H and Si", "eV": {"r²SCAN": -0.19, "HSE06": -0.21, "PBEsol": -0.25}, "initial-state_part_in_r²SCAN_eV": 1.1, "final-state_part_in_r²SCAN_eV": -1.29}], "in_r²SCAN": {"bader_charge_without_and_with_the_hole_e": [-0.73, -1.43], "species'_gain_of_bader_electrons_with_the_hole": 0.12, "range_of_the_like_atoms'_initial-state_shifts_from_this_one_eV": [-0.09, 0.12], "correction_for_the_hole's_images_already_included_eV": 2.69}}, {"line": "In 3d5/2", "atom": "In5", "which_is": "surface In bonded to 3 P, and to N of the species", "atoms_like_it_with_itself": 1, "bond_lengths_ang": {"P": [2.53, 2.54, 2.6], "species N": [2.39]}, "height_over_the_clean_face's_outermost_heavy_atom_ang": -0.3, "binding_energy_eV": {"r²SCAN": 449.28, "HSE06": 449.25, "PBEsol": 449.16}, "shifts": [{"from": "the substrate's own line", "eV": {"r²SCAN": 0.06, "HSE06": 0.07, "PBEsol": 0.04}, "initial-state_part_in_r²SCAN_eV": -0.14, "final-state_part_in_r²SCAN_eV": 0.2}], "in_r²SCAN": {"bader_charge_without_and_with_the_hole_e": [0.99, 1.15], "correction_for_the_hole's_images_already_included_eV": 2.13}}], "agreement_of_the_functionals": {"shifts_whose_sign_they_agree_on": 4, "shifts_whose_sign_they_disagree_on": 0, "other_shifts_within_0.1_eV_of_zero_in_one_or_more": 1, "their_mean_span": "0.06 eV, or 19% of the shifts' mean size"}, "clean_face's_top_atoms'_binding_energies_in_r²SCAN_eV": ["In bonded to 3 P, 0.7 Å deep: 449.51"], "structure": {"about": "In Å, with z along the outward normal. The atoms with lines are numbered, and the rest of the species and the slab's nearest atoms follow.", "cell_ang": [[12.486, 0.0, 0.0], [0.0, 11.772, 0.0], [0.0, 0.0, 25.0]], "atoms": ["Si1 0.00 0.00 0.00", "N2 0.60 -0.95 -1.43", "C3 -0.16 -2.19 -1.62", "C4 -1.85 -0.14 0.08", "In5 0.42 0.15 -3.55", "C 0.57 1.76 -0.14", "H 0.07 2.28 -0.96", "H 0.31 2.28 0.79", "H 1.64 1.85 -0.29", "H -2.21 0.47 0.91", "H -2.18 -1.16 0.26", "H -2.33 0.24 -0.83", "C 0.72 -0.78 1.54", "H 0.54 -1.86 1.58", "H 0.25 -0.34 2.41", "H 1.80 -0.62 1.63", "C 2.03 -1.29 -1.25", "H 2.61 -0.39 -1.04", "H 2.42 -1.75 -2.17", "H 2.16 -2.01 -0.44", "H -1.20 -1.97 -1.89", "H -0.16 -2.82 -0.72", "H 0.28 -2.77 -2.43", "P 2.53 1.53 -3.30", "P -1.73 1.47 -3.28", "P 0.38 -1.66 -5.41", "P -1.75 -4.61 -3.28", "P 2.44 -4.57 -3.27", "In 0.36 -5.80 -3.94", "In 4.56 0.21 -3.93", "In -3.77 0.19 -3.91", "In 2.42 -3.20 -5.46"]}, "run_times": ["the ground state of a slab in VASP, in PBEsol and then r²SCAN, with its answer to a field (82 atoms): 1,110 s on 16 vCPUs (AMD EPYC).", "the ground state of a slab in VASP, in PBEsol and then r²SCAN and then HSE06 (82 atoms): 1,262 s on 16 vCPUs (AMD EPYC).", "a core hole of a slab in VASP, in PBEsol and then r²SCAN, 5 runs (82 atoms): 512 to 807 s each on 16 vCPUs (AMD EPYC, Intel Xeon).", "a core hole of a slab in VASP, in PBEsol and then r²SCAN and then HSE06, 5 runs (82 atoms): 966 to 1,963 s each on 16 vCPUs (Intel Xeon)."]}